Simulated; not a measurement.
{"formula": "Si2ON2", "space_group": "Cmc2_1", "property": "the elastic constants, and the bulk, shear and Young's moduli", "method": {"name": "small strains, starting from the crystal as relaxed in MS2", "program": "VASP 6.6.1", "run_in": "MS2", "as_run": ["VASP strained the relaxed crystal, in MS2."], "in_general": "The cell is strained slightly along each independent direction, its atoms are relaxed, and the elastic constants are read from the stresses, in the ground state's own method and magnetic order. The moduli are Hill's means for a dense polycrystal at 0 K. They say how a perfect crystal gives at first, and nothing of when it yields or breaks. Our DFT code, VASP or ABINIT gives the forces and stresses, and our own scripts fit the constants to them. Outside our DFT code they also relax the atoms, and they correct VASP's stress for its cutoff."}, "notes": ["VASP strained the relaxed crystal, in MS2."], "values": {"bulk_modulus_in_GPa": 131, "shear_modulus_in_GPa": 100, "Young's_modulus_in_GPa": 238}, "structure": {"cell": {"a": 8.884, "b": 5.496, "c": 4.849}, "sites": [["Si", "8b", 0.1764, 0.1512, 0], ["O", "4a", 0, 0.2137, 0.0543], ["N", "8b", 0.2176, 0.1241, 0.6546]], "relaxed_in": "MS2", "starting_structure": "a measured one from the Crystallography Open Database"}, "notes_on_the_results": {"notes": ["Elastic constants in GPa (atoms relaxed under strains of about 1%, x along a and y in the plane of a and b): C₁₁ = 312, C₁₂ = 74.2, C₁₃ = 47.8, C₂₂ = 241, C₂₃ = 30.1, C₃₃ = 333, C₄₄ = 142, C₅₅ = 61.5, C₆₆ = 78.1.", "A polycrystal, by Hill's mean: bulk modulus 131 GPa, shear modulus 99.6 GPa, Young's modulus 238 GPa, Poisson's ratio 0.20."]}, "run_times": {"this_calculation": ["The learned potential PET-OMat, finite-difference Hessian to precondition DFT's relaxation, 7 runs (10 atoms): 9 to 10 s each on 4 vCPUs (AMD EPYC), summing to 66 s.", "VASP, MS2 relaxation in a fixed cell for the elastic constants, 6 runs (10 atoms, 160 k-points): from 92 s (3 steps) to 3.0 min (4 steps) on 16 vCPUs, summing to 13 min.", "VASP, MS2 relaxation in a fixed cell for the elastic constants (10 atoms, 160 k-points, 2 steps): 98 s on 4 vCPUs (AMD EPYC).", "Together these used 3.7 vCPU-hours."]}}